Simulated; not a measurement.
{"compound": "Co(C13H24N2)(CH2SiMe3)2", "formula": "C21H46CoN2Si2", "g_per_mol": 441.7, "ligands_with_charges_guessed_from_their_bond_lengths": {"C13H24N2": "Cc1c(C)[n+](C(C)(C)C)[c-]n1C(C)(C)C, bound by 1 C", "CH2SiMe3": "C[Si](C)(C)[CH2-], bound by 1 C"}, "crystal": "The start is a measured structure (at 100 K, Enachi et al., 2018, doi:10.1039/c8cc08891h; COD 7122649). As it's used here, it's in P2_1/c and is made of molecules, with 4 C21H46CoN2Si2 in a primitive cell.", "method": "Plane-wave PAW DFT in VASP 6.6.1, at 520 eV, without spin–orbit coupling. rev-vdW-DF2 relaxed the crystal, with its cell and in its starting symmetry unless a mode at Γ proved clearly unstable, and the free molecule. r²SCAN-D4, r²SCAN+rVV10 and, in all but the dearest crystals, PBE0-D4 are single points on those structures. The compound is taken to stay this crystal and to evaporate whole: melting, other crystal forms, the loss of a ligand and decomposition weren't calculated, so a value doesn't show that it can be sublimed. Each molecule is in a cube that keeps it over 9 Å from its images, with a dipole correction. The crystal's k-mesh is 2×1×1 for its energies, in a primitive cell of 9.5×15.2×17.3 Å, and repeats over at least 10.5 Å for its relaxation. PBE0's exact exchange is cut off at 7 Å in both phases. No larger or smaller molecule was tried in the vapour. Its vibrations weren't calculated, so it has no vapour pressure, and the crystal's stability is untested.", "known_errors": ["In a check against measurements, rev-vdW-DF2 met our marks for enthalpies and temperatures, but missed our mark for changes between like compounds. They're mostly halides, carbonyls, cyclopentadienyls and β-diketonates, with no amide or alkoxide. Some vibrations, single points and gases' shapes were redone after its first scores.", "On 69 measured crystals the enthalpy's mean error was 13% in rev-vdW-DF2, 13% in r²SCAN-D4, 19% in r²SCAN+rVV10 and 11% in PBE0-D4, with biases of +8%, +3%, +17% and +3%. Part of that is the measurements', as two of one compound differ by 13% on average, in the 39 that have several. In rev-vdW-DF2 the change between 92 like pairs was off by 14 kJ/mol (81% of its mean size), with the right sign in 40 of the 53 changes of 10 kJ/mol or more.", "On 29, the kelvins at which a measured pressure is reached were off by 8%, 12%, 8% and 12%, in that order of methods, and the pressures by a mean 1.0, 1.6, 1.0 and 1.7 powers of ten. For the 16 metal-organics, hypothetical packings included, log10 of the calculated pressure over the measured one averaged +1.2, +1.9, +0.1 and +2.4, and 9 M(acac)3's entropies of sublimation were 12 to 20% too high, which r²SCAN+rVV10's high enthalpies offset.", "Hypothetical packings were off by 24% in 25 enthalpies and 15% in 6 temperatures, in rev-vdW-DF2. The worst temperature, ZrBr4's, was off by -44%.", "A second DFT program, our DFT code, repeated 44 early crystals' static energies on the same structures. It differed by a mean 1.5% in r²SCAN+rVV10, but was always lower in rev-vdW-DF2: by 4 to 7% for compounds with carbon, and by up to 18% for halides.", "In small crystals, 680 eV (six tested) or finer grids (five) moved the static energies by 0.6% at most. Another 3 Å on the least vacuum and the mesh's least repeat (eleven) moved them by up to 0.3%, or 2% in SbI3. A larger cell for the vibrations moved six crystals' entropies by up to 1.6%, and their lowest optical modes by up to 7%, but in 39 whose first cell had forces of over 0.04 eV/Å it moved the entropy by up to 6%, and in 17 of those a low mode by 10 to 58%. ", "For a random 30 early molecules of over 35 atoms, a longer search of the gas's shapes, from another seed, gained at most 0.6 kJ/mol (0.3% of the static energy). "], "spin": {"net_unpaired_electrons": "3", "about": "The lowest that was found in r²SCAN, for the molecule in its starting shape. It's held in both phases, with the crystal's molecules parallel.", "others_in_kJ_per_mol_above_it": {"1": 55, "5": 364}}, "sublimation": [{"change": "Co(C13H24N2)(CH2SiMe3)2, crystal → Co(C13H24N2)(CH2SiMe3)2, gas", "static_energy_kJ_per_mol": {"rev-vdW-DF2": 163.4, "r²SCAN-D4": 142.9, "r²SCAN+rVV10": 163.0, "PBE0-D4": 141.0, "range": "22.4 kJ/mol, 15% of their mean size"}, "enthalpy_at_298_K_kJ_per_mol_guessed_as_2RT_less": {"rev-vdW-DF2": 158.4, "r²SCAN-D4": 138.0, "r²SCAN+rVV10": 158.0, "PBE0-D4": 136.1, "range": "22.3 kJ/mol, 15% of their mean size"}}], "parts_of_the_first_static_energy_kJ_per_mol": {"parting_the_rigid_molecules_in_rev-vdW-DF2": 167.5, "their_relaxing_in_the_gas_in_rev-vdW-DF2": -4.1, "the_D4_term_of_r²SCAN-D4": 96.5, "the_D4_term_of_PBE0-D4": 152.5}, "in_rev-vdW-DF2": {"mean_bonds_Å": {"measured": {"Co–C": 2.055}, "relaxed_crystal": {"Co–C": 2.008}, "gas": {"Co–C": 1.997}}, "crystal": {"density_g_per_cm3": 1.175, "short_contacts_between_molecules_Å": {"H···H": 2.07, "C···H": 2.78, "C···C": 3.65, "Co···C": 4.37}, "space_group": "P2_1/c", "hall_symbol": "-P 2ybc", "cell_Å_and_degrees": [15.163, 9.509, 22.839, 90.0, 130.713, 90.0], "fractional_sites": "Co 0.8313 0.7517 0.0883; Si 0.0667 0.7282 0.1002; Si 0.6514 0.6935 0.1247; N 0.7931 0.0579 0.0517; N 0.6905 0.9392 0.9443; C 0.7647 0.9226 0.0231; C 0.7374 0.1565 0.9921; C 0.6723 0.0817 0.9243; C 0.7490 0.3121 0.0007; C 0.5958 0.1416 0.8447; C 0.9253 0.9600 0.1842; C 0.9573 0.2026 0.1622; C 0.7805 0.1453 0.1479; C 0.6849 0.6803 0.9273; C 0.5013 0.8196 0.8508; C 0.6422 0.8377 0.8258; C 0.8633 0.0925 0.1355; C 0.6295 0.8211 0.8870; C 0.9928 0.7935 0.9993; C 0.1834 0.5974 0.1283; C 0.1447 0.8854 0.1666; C 0.5371 0.8099 0.0408; C 0.7298 0.7959 0.2179; C 0.5711 0.5458 0.1288; C 0.9638 0.6453 0.1084; C 0.7521 0.6219 0.1120; H 0.8329 0.3493 0.0195; H 0.7409 0.3524 0.0421; H 0.6801 0.3622 0.9449; H 0.5790 0.2530 0.8470; H 0.5108 0.0890 0.8056; H 0.6352 0.1367 0.8178; H 0.8629 0.8771 0.1714; H 0.9763 0.9867 0.2455; H 0.9861 0.9177 0.1777; H 0.0031 0.1763 0.1412; H 0.0216 0.2027 0.2258; H 0.9226 0.3098 0.1434; H 0.7366 0.2437 0.1166; H 0.8307 0.1653 0.2099; H 0.7135 0.0658 0.1285; H 0.7765 0.6754 0.9534; H 0.6370 0.5966 0.8834; H 0.6783 0.6586 0.9717; H 0.4954 0.8032 0.8958; H 0.4556 0.7324 0.8091; H 0.4553 0.9175 0.8200; H 0.5844 0.9176 0.7819; H 0.6210 0.7368 0.7958; H 0.7327 0.8633 0.8533; H 0.9516 0.7077 0.9563; H 0.0570 0.8451 0.9981; H 0.9252 0.8720 0.9806; H 0.2294 0.5569 0.1871; H 0.2484 0.6442 0.1268; H 0.1445 0.5062 0.0888; H 0.0872 0.9780 0.1443; H 0.2191 0.9157 0.1711; H 0.1788 0.8645 0.2257; H 0.5762 0.8950 0.0315; H 0.4814 0.7472 0.9871; H 0.4797 0.8581 0.0491; H 0.7847 0.7256 0.2684; H 0.7861 0.8804 0.2255; H 0.6660 0.8452 0.2200; H 0.5124 0.4899 0.0730; H 0.5181 0.5844 0.1428; H 0.6335 0.4684 0.1734; H 0.0164 0.6028 0.1679; H 0.9239 0.5526 0.0694; H 0.7025 0.5439 0.0643; H 0.8224 0.5620 0.1647"}, "gas": {"Co(C13H24N2)(CH2SiMe3)2": {"search": "The learned potential OrbMol-v2 relaxed 40 shaken starts, with any groups turned, and no other isomer tried. DFT relaxed the shape that it has in the crystal's start, and the potential's lowest. The second ended lower, by 0.4 kJ/mol.", "ligand_atoms_at_bonding_distance": "Co has 3 C", "dipole_D_in_r²SCAN": 8.99, "structure_Å": "Co 0.185 0.695 -0.409; Si 3.098 -0.190 1.014; Si 0.287 2.895 -2.830; N -1.139 -1.932 0.032; N -1.524 -0.618 1.727; C -0.877 -0.671 0.515; C -1.956 -2.646 0.916; C -2.201 -1.816 1.982; C -2.418 -4.057 0.762; C -3.000 -2.149 3.198; C 0.269 -1.408 -1.950; C -0.119 -3.771 -1.317; C -2.020 -2.340 -2.228; C -0.595 1.661 2.106; C -3.043 1.230 2.284; C -1.412 0.350 4.033; C -0.759 -2.372 -1.349; C -1.648 0.639 2.540; C 2.255 -0.725 2.625; C 4.794 0.506 1.497; C 3.425 -1.778 0.031; C 1.273 1.639 -3.848; C 1.483 4.109 -2.017; C -0.758 3.885 -4.067; C 2.113 1.053 0.037; C -0.777 2.053 -1.552; H -1.607 -4.782 0.941; H -2.836 -4.266 -0.232; H -3.208 -4.268 1.494; H -3.573 -3.068 3.019; H -3.724 -1.364 3.459; H -2.366 -2.326 4.081; H -0.152 -0.392 -2.108; H 0.549 -1.773 -2.951; H 1.186 -1.349 -1.348; H 0.675 -3.815 -0.555; H 0.341 -3.972 -2.295; H -0.839 -4.572 -1.123; H -2.807 -3.012 -1.859; H -1.766 -2.647 -3.254; H -2.427 -1.317 -2.261; H 0.424 1.285 2.256; H -0.724 2.566 2.721; H -0.725 1.971 1.053; H -3.171 2.151 2.873; H -3.848 0.534 2.562; H -3.153 1.480 1.218; H -2.251 -0.161 4.518; H -1.270 1.307 4.555; H -0.499 -0.249 4.172; H 2.116 0.121 3.319; H 2.873 -1.476 3.145; H 1.267 -1.174 2.431; H 5.379 0.771 0.601; H 5.381 -0.220 2.084; H 4.685 1.422 2.101; H 3.749 -1.565 -1.001; H 2.535 -2.426 -0.020; H 4.224 -2.364 0.516; H 1.969 1.060 -3.220; H 0.602 0.925 -4.355; H 1.865 2.146 -4.629; H 2.075 4.649 -2.774; H 0.931 4.860 -1.428; H 2.182 3.598 -1.338; H -1.350 4.659 -3.552; H -1.463 3.230 -4.603; H -0.127 4.389 -4.819; H 2.655 1.229 -0.916; H 2.128 2.019 0.583; H -1.598 1.509 -2.068; H -1.265 2.830 -0.929"}}}, "run_times": ["r²SCAN single point on a molecule, to choose its spin, in VASP, 3 runs (72 atoms): 134 to 281 s each on 32 vCPUs (AMD EPYC).", "rev-vdW-DF2 relaxation of a crystal and its cell in VASP (288 atoms): 4,231 s on 32 vCPUs (AMD EPYC).", "single points on a crystal, up to r²SCAN+rVV10, in VASP (288 atoms): 2,159 s on 32 vCPUs (AMD EPYC).", "single points on a crystal, up to PBE0, in VASP (288 atoms): 12,205 s on 32 vCPUs (AMD EPYC).", "rev-vdW-DF2 single point on a molecule in its crystal's shape, in VASP (72 atoms): 1,919 s on 32 vCPUs (AMD EPYC).", "a search of a molecule's shapes, with the learned potential OrbMol-v2 (72 atoms): 353 s on 8 vCPUs (AMD EPYC).", "rev-vdW-DF2 relaxation of a molecule in VASP, 2 runs (72 atoms): 1,205 to 1,629 s each on 32 vCPUs (AMD EPYC).", "single points on a molecule, up to r²SCAN+rVV10, in VASP (72 atoms): 3,277 s on 32 vCPUs (AMD EPYC).", "single points on a molecule, up to PBE0, in VASP (72 atoms): 4,976 s on 32 vCPUs (AMD EPYC)."]}